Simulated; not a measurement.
{"formula": "Hf3SbS8", "space_group": "R-3m", "property": "electric field gradients and quadrupole couplings", "method": {"name": "r²SCAN+rVV10", "program": "dft", "known_error": "In our tests on 74 crystals, 83 quadrupole couplings of various elements lay typically 10% from the measured ones, and within 25% four times in five, though small ones can be far off."}, "notes": ["The gradients are for atoms at rest. Vzz is the tensor's principal value of largest size. A coupling is the size of eQVzz/h, for the isotope's tabulated quadrupole moment Q (Stone, IAEA, INDC(NDS)-0833, 2021). A site's number counts its element's sites in the structure's order.", "Spin–orbit coupling is left out, which can move the gradients at and beside Hf and Sb. In our tests it moved some heavy elements' by next to nothing, and Bi's in Bi₂Se₃ by over half."], "caution": "Some of these results are doubtful; see the notes after them.", "values": {"sites": {"Hf": {"Vzz_1e21_V_per_m2": 1.59, "asymmetry": 0.52, "isotope": "177Hf", "quadrupole_coupling_size_MHz": 130, "highest_NQR_line_MHz": 27.0}, "Sb": {"Vzz_1e21_V_per_m2": -3.51, "asymmetry": 0.0, "Vzz_axis": "along c", "isotope": "121Sb", "quadrupole_coupling_size_MHz": 46.1, "highest_NQR_line_MHz": 13.8}, "S1": {"Vzz_1e21_V_per_m2": -1.23, "asymmetry": 0.0, "isotope": "33S", "quadrupole_coupling_size_MHz": 2.06, "highest_NQR_line_MHz": 1.03}, "S2": {"Vzz_1e21_V_per_m2": 9.79, "asymmetry": 0.15, "isotope": "33S", "quadrupole_coupling_size_MHz": 16.4, "highest_NQR_line_MHz": 8.25}}}, "structure": {"cell": {"a": 7.351, "c": 17.873}, "sites": [["Hf", "9d", 0.5, 0, 0.5], ["Sb", "3b", 0, 0, 0.5], ["S", "6c", 0, 0, 0.2463], ["S", "18h", 0.1639, 0.8361, 0.0863]], "relaxed_in": "r²SCAN+rVV10", "starting_structure": "a calculated one from the Alexandria database"}, "ground_state": {"method": "r²SCAN+rVV10", "program": "dft", "energy_above_hull_meV_per_atom": 49, "magnetic_order": "none"}, "notes_on_the_results": {"notes": ["By Löwdin's projections, Sb's p orbital along the axis of Vzz holds 0.79 electrons, and the two across it 0.77 each on average. These counts move charge from anions to cations, so they compare only between sites with like neighbours, and to about 0.03 electron. In our tests an imbalance of under 0.2 electron followed the gradient poorly.", "At Hf, S1 and S2, a coarser mesh of k-points may change the gradient by up to a quarter, or by 0.04 × 10²¹ V/m² where it is small.", "The remaining notes are on the crystal's structure and ground state.", "The crystal's relaxation began in space group C2/m with 12 atoms in the primitive cell, and ended within 0.03 Å of the higher symmetry of space group R-3m.", "The ground state's Fermi level lies about 0.4 eV below a gap of about 0.6 eV, with 1 hole between them for every 12 atoms."]}, "run_times": {"this_property": ["r²SCAN+rVV10 single point with electric field gradients, 2 runs (12 atoms): 28 s (7×7×7 k-mesh) and 36 s (700 k-points) on 16 vCPUs (Intel Xeon).", "r²SCAN+rVV10 single point (12 atoms, 7×7×7 k-mesh): 34 s on 16 vCPUs (Intel Xeon).", "Together these used 26 vCPU-minutes."]}}